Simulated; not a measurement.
{"material": "Rh₂Si on BeTe(001)", "family": "semiconductors under one contact", "design": {"semiconductor": "BeTe", "face": "(001)", "contact": "Rh2Si"}, "name": "Rh₂Si on BeTe(001)", "semiconductor": "BeTe", "semiconductor_face": "(001)", "contact": "Rh2Si", "contact_structure": "Co₂Si type", "contact_space_group": "Pnma", "spin": "none, so any magnetic order is left out", "terminating_element": null, "segregated_element": null, "method": "Periodic cells of alternating semiconductor and contact, each with two interfaces and its own orientation of the contact, which takes the strain. The learned potential PET-MAD chose each cell's endings and arrangement. Our DFT code then relaxed all but the semiconductor's middle in r²SCAN (PAW, 480 eV). A barrier joins r²SCAN's Fermi level to the bulk's HSE06 band edges through the electrostatic potential in that middle, with spin–orbit coupling in the valence edge. It and the interface energy are means of the cell's two interfaces. The interface energy is against the bulk semiconductor and the strained contact, whose strain energy is the learned potential's, at the chemical potentials given, which are in the middle of any range that is left free, and against the pure element for any added atoms. That with no reservoir has each cell at the potentials that favour it least, of those that the two crystals allow. A relaxation has settled once its forces are under 0.12 eV/Å and the next step promises under 0.03 eV, or once they are under 0.35 eV/Å and two steps have gained under 0.03 eV.", "check_against_measurements": {"summary": "The calculated electron barriers were compared with 84 published values, for cleanly laid metals and a few silicides on 16 semiconductors, and their difference between two semiconductors under one contact was 0.42 eV off (root mean square), or 0.38 eV without two partly finished cases. Diamond, SiC, GaN and ZnO were then set aside, as their barriers had been 0.6 to 1.2 eV off in separate checks of changing the contact, and on the other eleven it was 0.30 eV off, against 0.58 eV for predicting none, with barriers that were 0.16 eV too low on average, and nearly 0.4 eV on ZnS, ZnTe and CdTe. The difference between two contacts on one III–V crystal was worse than predicting none, and so was that between two nitrides or other such compounds on Si or Ge. On Ge, counting a later comparison, six of the seven contacts that were calculated under 0.35 eV measure 0.49 to 0.60. The ordered alloys, InAs, GaSb, AlSb, AlP, BP, BAs, BeTe, CdSe, the polar faces of CdS, compound contacts on any of these but Si and Ge, hole barriers, interface energies and the effect of changing the face are unchecked.", "properties": {"electron barrier": {"bar": "missed, with an error in a change of 0.42 eV, against a bar of 0.40 and 1.50 for predicting no change, once two partly finished cases are counted", "least_change_taken_as_resolved": "0.45 eV"}}, "failed": {"a barrier's change between two contacts on one III–V crystal": "an error in a change of 0.22 eV, against a bar of 0.40 and 0.17 for predicting no change", "a barrier's change between two nitrides or other such compounds on Si or Ge": "an error in a change of 0.36 eV, against a bar of 0.40 and 0.26 for predicting no change"}}, "notes": ["every interface is clean and at 0 K; the search lets the outer 3 to 4 Å of each crystal mix, which for a reactive metal can take up most or all of the contact, as that may be only 11 Å thick", "the search is short and can miss the lowest arrangement, and the barriers have no image lowering or band bending", "the k-mesh is shifted to leave out the zone's centre, so states at a band's very edge aren't sampled; a negative barrier means that the Fermi level lies in the band, and its size is rough", "VASP supplied the band edges' small steps from the k-mesh to the true extrema, and the spin–orbit shift"], "caution": "Some of these results are doubtful; see the notes after them.", "electron_barrier_eV": 2.14, "hole_barrier_eV": 0.27, "hse06_band_gap_eV": 2.41, "interface_energy_J_per_m2": 1.35, "interface_energy_with_no_reservoir_J_per_m2": 1.6, "values_are": "means over the cells", "cells_without_a_result": 0, "barrier_standard_error_eV": 0.16, "barrier_standard_error_is": "from the difference between a cell's two interfaces", "chemical_potentials_against_the_elements_eV": {"Be": -0.47, "Te": -0.47, "Rh": -0.56, "Si": -1.12}, "cells": [{"contact_face": "(001)", "contact_strains_percent": [3.7, -3.8], "area_angstrom2": 64.1, "formula": "Be33Rh49Si24Te36", "electron_barrier_eV": 2.14, "hole_barrier_eV": 0.27, "interface_energy_J_per_m2": 1.35, "rough_electron_barriers_at_the_semiconductors_upper_and_lower_faces_from_the_field_in_its_middle_eV": [2.3, 1.97], "k_mesh": [6, 2, 1], "largest_force_eV_per_angstrom": 0.118, "relaxation_settled": true, "thickest_mixed_layer_angstrom": 1.6, "contact_atoms": 73, "contact_atoms_over_3.6_angstrom_from_the_semiconductors": 48, "structure_from_the_learned_potential": {"lattice_angstrom": [[4.002, 4.002, 0.0], [-8.005, 8.005, 0.0], [-2.773, -1.031, 40.085]], "species": ["Rh", "Rh", "Rh", "Si", "Si", "Si", "Rh", "Rh", "Rh", "Rh", "Si", "Rh", "Si", "Si", "Rh", "Rh", "Rh", "Rh", "Be", "Be", "Te", "Rh", "Te", "Te", "Te", "Be", "Be", "Be", "Te", "Te", "Te", "Te", "Be", "Be", "Be", "Be", "Te", "Te", "Te", "Te", "Be", "Be", "Be", "Be", "Te", "Te", "Te", "Te", "Be", "Be", "Be", "Be", "Te", "Te", "Te", "Te", "Be", "Be", "Be", "Be", "Te", "Te", "Te", "Te", "Be", "Be", "Be", "Be", "Te", "Te", "Te", "Te", "Be", "Be", "Be", "Be", "Te", "Te", "Te", "Te", "Be", "Be", "Be", "Te", "Te", "Te", "Te", "Be", "Rh", "Rh", "Rh", "Si", "Si", "Si", "Rh", "Rh", "Rh", "Rh", "Rh", "Rh", "Si", "Si", "Si", "Rh", "Rh", "Rh", "Rh", "Rh", "Rh", "Si", "Si", "Si", "Rh", "Rh", "Rh", "Rh", "Rh", "Rh", "Si", "Si", "Si", "Rh", "Rh", "Rh", "Rh", "Rh", "Rh", "Si", "Si", "Si", "Rh", "Rh", "Rh", "Rh", "Rh", "Rh", "Si", "Si", "Si", "Rh", "Rh", "Rh"], "cartesian_positions_angstrom": [[0.694, 2.833, -16.056], [-1.972, 5.521, -15.935], [-4.584, 8.201, -15.896], [0.406, 5.178, -15.438], [-4.934, 10.542, -15.441], [-2.254, 7.88, -15.408], [-1.967, 2.867, -15.17], [-7.232, 8.2, -15.154], [-4.673, 5.504, -15.068], [2.205, 4.26, -14.074], [-0.171, 2.009, -14.034], [-0.405, 6.957, -13.925], [-2.758, 4.687, -13.829], [-5.449, 7.396, -13.781], [-3.2, 9.799, -13.789], [-3.169, 7.027, -13.356], [-0.501, 4.224, -13.211], [-5.98, 9.574, -13.057], [-1.374, 8.707, -12.894], [-7.769, 7.98, -12.826], [-0.018, 6.082, -11.455], [2.27, 4.191, -11.354], [0.112, 2.36, -11.358], [-4.073, 10.08, -11.313], [-4.102, 5.94, -11.112], [-2.017, 5.984, -9.893], [1.938, 5.985, -9.841], [-6.006, 6.116, -9.636], [-1.97, 3.999, -8.507], [2.048, 4.011, -8.524], [-6.037, 8.162, -8.514], [-2.03, 7.989, -8.464], [0.032, 3.983, -7.109], [-7.953, 8.024, -7.09], [-4.085, 8.008, -7.076], [-0.01, 7.997, -7.065], [0.003, 2.01, -5.654], [0.005, 5.987, -5.674], [-4.003, 5.999, -5.662], [-4.005, 10.015, -5.658], [-6.004, 6.004, -4.245], [2.001, 2.001, -4.245], [2.001, 6.004, -4.245], [-2.001, 6.004, -4.245], [-6.004, 8.005, -2.83], [2.001, 4.002, -2.83], [-2.001, 4.002, -2.83], [-2.001, 8.005, -2.83], [0.0, 8.005, -1.415], [-4.002, 8.005, -1.415], [0.0, 0.0, -1.415], [0.0, 4.002, -1.415], [-4.002, 6.004, 0.0], [-4.002, 10.006, 0.0], [0.0, 2.001, 0.0], [0.0, 6.004, 0.0], [2.001, 6.004, 1.415], [-2.001, 6.004, 1.415], [-2.001, 10.006, 1.415], [2.001, 2.001, 1.415], [-2.001, 4.002, 2.83], [-2.001, 8.005, 2.83], [-6.004, 8.005, 2.83], [2.001, 4.002, 2.83], [0.0, 0.0, 4.245], [0.0, 4.002, 4.245], [-4.002, 4.002, 4.245], [-4.002, 8.005, 4.245], [0.002, 1.999, 5.644], [-0.011, 6.01, 5.646], [-4.01, 6.009, 5.662], [-3.988, 9.99, 5.672], [-2.008, 2.034, 7.034], [-6.004, 9.921, 7.072], [-2.01, 6.093, 7.087], [-1.987, 9.965, 7.159], [1.98, 3.998, 8.393], [-2.01, 4.051, 8.459], [-5.961, 7.974, 8.557], [-2.046, 7.977, 8.6], [-0.007, 0.052, 9.723], [0.012, 4.048, 9.81], [0.008, 7.921, 9.854], [-0.174, 2.046, 11.109], [-4.518, 6.02, 11.227], [0.171, 5.918, 11.382], [-4.494, 10.169, 11.478], [-2.266, 9.647, 12.8], [-4.026, 8.008, 12.972], [1.484, 2.446, 13.097], [-1.318, 5.265, 13.38], [-0.904, 2.96, 13.682], [-3.58, 5.653, 13.715], [-6.27, 8.276, 13.813], [1.401, 5.322, 13.813], [-1.28, 7.961, 13.875], [-3.928, 10.627, 13.978], [-5.352, 6.493, 14.997], [-0.093, 1.17, 15.007], [-2.764, 3.799, 15.036], [-3.038, 8.801, 15.267], [2.225, 3.544, 15.28], [-0.336, 6.137, 15.34], [-2.714, 6.457, 15.833], [-0.11, 3.776, 15.849], [-5.438, 9.138, 15.875], [-3.458, 11.094, 16.754], [1.842, 5.733, 16.756], [-0.8, 8.42, 16.785], [-5.088, 6.803, 17.348], [0.252, 1.468, 17.324], [-2.42, 4.134, 17.345], [-3.413, 8.47, 17.63], [1.925, 3.138, 17.64], [-0.749, 5.799, 17.671], [-5.96, 8.597, 18.65], [-0.63, 3.245, 18.642], [-3.294, 5.932, 18.648], [-4.289, 10.259, 18.97], [1.05, 4.924, 18.966], [-1.625, 7.601, 18.978], [-5.916, 5.975, 19.511], [-0.569, 0.626, 19.502], [-3.246, 3.315, 19.512], [-3.905, 7.978, 20.451], [1.429, 2.641, 20.439], [-1.241, 5.31, 20.447], [-6.28, 8.256, 20.989], [-0.954, 2.926, 20.987], [-3.63, 5.606, 20.991], [-3.953, 10.582, 21.321], [1.381, 5.266, 21.294], [-1.3, 7.93, 21.324], [-5.416, 6.474, 22.32], [-0.062, 1.122, 22.301], [-2.75, 3.824, 22.305], [-3.084, 8.806, 22.649], [2.26, 3.458, 22.582], [-0.419, 6.143, 22.602], [-5.466, 9.084, 23.204], [-0.121, 3.743, 23.176], [-2.819, 6.43, 23.217]]}, "structure_relaxed_in_r2scan": {"lattice_angstrom": [[4.002, 4.002, 0.0], [-8.005, 8.005, 0.0], [-2.77, -1.027, 40.128]], "species": ["Rh", "Rh", "Rh", "Si", "Si", "Si", "Rh", "Rh", "Rh", "Rh", "Si", "Rh", "Si", "Si", "Rh", "Rh", "Rh", "Rh", "Be", "Be", "Te", "Rh", "Te", "Te", "Te", "Be", "Be", "Be", "Te", "Te", "Te", "Te", "Be", "Be", "Be", "Be", "Te", "Te", "Te", "Te", "Be", "Be", "Be", "Be", "Te", "Te", "Te", "Te", "Be", "Be", "Be", "Be", "Te", "Te", "Te", "Te", "Be", "Be", "Be", "Be", "Te", "Te", "Te", "Te", "Be", "Be", "Be", "Be", "Te", "Te", "Te", "Te", "Be", "Be", "Be", "Be", "Te", "Te", "Te", "Te", "Be", "Be", "Be", "Te", "Te", "Te", "Te", "Be", "Rh", "Rh", "Rh", "Si", "Si", "Si", "Rh", "Rh", "Rh", "Rh", "Rh", "Rh", "Si", "Si", "Si", "Rh", "Rh", "Rh", "Rh", "Rh", "Rh", "Si", "Si", "Si", "Rh", "Rh", "Rh", "Rh", "Rh", "Rh", "Si", "Si", "Si", "Rh", "Rh", "Rh", "Rh", "Rh", "Rh", "Si", "Si", "Si", "Rh", "Rh", "Rh", "Rh", "Rh", "Rh", "Si", "Si", "Si", "Rh", "Rh", "Rh"], "cartesian_positions_angstrom": [[0.71, 2.86, -16.055], [-1.999, 5.536, -15.992], [-4.579, 8.189, -15.948], [0.394, 5.19, -15.441], [-4.927, 10.551, -15.448], [-2.269, 7.869, -15.385], [-1.955, 2.898, -15.189], [-7.198, 8.23, -15.155], [-4.654, 5.527, -15.072], [2.224, 4.274, -14.079], [-0.169, 2.017, -14.047], [-0.434, 6.964, -13.953], [-2.745, 4.716, -13.863], [-5.42, 7.416, -13.798], [-3.184, 9.783, -13.832], [-3.192, 7.016, -13.232], [-0.495, 4.209, -13.219], [-5.986, 9.619, -13.058], [-1.336, 8.733, -12.881], [-7.738, 7.971, -12.858], [-0.052, 6.089, -11.463], [2.414, 4.198, -11.325], [0.067, 2.318, -11.346], [-4.016, 10.035, -11.33], [-4.112, 5.872, -11.038], [-1.997, 5.986, -9.86], [1.875, 6.002, -9.83], [-6.034, 6.12, -9.627], [-1.978, 3.999, -8.483], [2.044, 4.013, -8.532], [-6.046, 8.159, -8.488], [-2.05, 7.992, -8.452], [0.026, 3.977, -7.094], [-7.967, 8.025, -7.074], [-4.088, 8.002, -7.054], [-0.019, 8.001, -7.058], [0.002, 2.01, -5.653], [0.007, 5.989, -5.678], [-4.007, 5.996, -5.657], [-4.01, 10.014, -5.658], [-6.004, 6.004, -4.245], [2.001, 2.001, -4.245], [2.001, 6.004, -4.245], [-2.001, 6.004, -4.245], [-6.004, 8.005, -2.83], [2.001, 4.002, -2.83], [-2.001, 4.002, -2.83], [-2.001, 8.005, -2.83], [0.0, 8.005, -1.415], [-4.002, 8.005, -1.415], [0.0, 0.0, -1.415], [0.0, 4.002, -1.415], [-4.002, 6.004, 0.0], [-4.002, 10.006, 0.0], [0.0, 2.001, 0.0], [0.0, 6.004, 0.0], [2.001, 6.004, 1.415], [-2.001, 6.004, 1.415], [-2.001, 10.006, 1.415], [2.001, 2.001, 1.415], [-2.001, 4.002, 2.83], [-2.001, 8.005, 2.83], [-6.004, 8.005, 2.83], [2.001, 4.002, 2.83], [0.0, 0.0, 4.245], [0.0, 4.002, 4.245], [-4.002, 4.002, 4.245], [-4.002, 8.005, 4.245], [0.01, 1.998, 5.644], [-0.005, 6.011, 5.647], [-4.007, 6.012, 5.665], [-3.98, 9.984, 5.677], [-1.998, 2.039, 7.024], [-5.998, 9.926, 7.061], [-2.002, 6.08, 7.071], [-1.974, 9.946, 7.148], [1.99, 4.0, 8.377], [-2.007, 4.051, 8.455], [-5.973, 7.964, 8.55], [-2.035, 7.964, 8.598], [-0.023, 0.028, 9.726], [0.026, 4.03, 9.774], [0.024, 7.91, 9.86], [-0.184, 2.046, 11.06], [-4.515, 6.033, 11.174], [0.225, 5.88, 11.363], [-4.536, 10.14, 11.45], [-2.263, 9.638, 12.759], [-4.008, 7.992, 13.009], [1.453, 2.481, 13.08], [-1.319, 5.293, 13.33], [-0.901, 2.982, 13.67], [-3.579, 5.671, 13.71], [-6.275, 8.301, 13.771], [1.401, 5.333, 13.825], [-1.261, 7.97, 13.905], [-3.939, 10.628, 13.954], [-5.375, 6.513, 14.981], [-0.082, 1.182, 15.002], [-2.746, 3.818, 15.014], [-3.055, 8.811, 15.245], [2.225, 3.543, 15.264], [-0.339, 6.131, 15.322], [-2.742, 6.464, 15.827], [-0.107, 3.784, 15.852], [-5.449, 9.148, 15.862], [-3.455, 11.116, 16.746], [1.848, 5.75, 16.745], [-0.787, 8.456, 16.751], [-5.095, 6.802, 17.342], [0.24, 1.466, 17.324], [-2.429, 4.137, 17.329], [-3.411, 8.486, 17.634], [1.926, 3.148, 17.652], [-0.753, 5.82, 17.671], [-5.972, 8.593, 18.652], [-0.651, 3.238, 18.642], [-3.318, 5.914, 18.66], [-4.287, 10.268, 18.974], [1.044, 4.935, 18.961], [-1.63, 7.611, 18.97], [-5.936, 5.972, 19.519], [-0.582, 0.615, 19.509], [-3.257, 3.306, 19.528], [-3.916, 7.979, 20.449], [1.409, 2.629, 20.445], [-1.255, 5.303, 20.44], [-6.287, 8.265, 21.01], [-0.952, 2.937, 21.004], [-3.626, 5.612, 21.014], [-3.975, 10.568, 21.341], [1.37, 5.255, 21.31], [-1.318, 7.921, 21.332], [-5.402, 6.5, 22.324], [-0.064, 1.139, 22.321], [-2.742, 3.823, 22.317], [-3.088, 8.8, 22.671], [2.248, 3.454, 22.6], [-0.43, 6.135, 22.615], [-5.46, 9.106, 23.253], [-0.095, 3.766, 23.21], [-2.807, 6.436, 23.256]]}}], "notes_on_the_results": {"notes": ["in cell 1 the two interfaces together are rich in the semiconductor's anions, as the search could choose among a face's endings and add atoms; a real contact with fewer to draw on could have another barrier", "in its cell the two crystals have mixed, so the interface isn't abrupt: the barrier there is that of the mixed layer found, and not of the contact's own crystal and face, and the interface energy includes the heat of that reaction, as far as this thin cell and short search let it go", "the search could add or remove atoms at the chemical potentials given, as if from a reservoir, and the interface energy includes what that gained; had the two crystals been their only source, with pure elements left over, the same cells would give 1.60 J/m², or less if those elements reacted in turn"]}, "run_times": ["structure search with the learned potential PET-MAD (142 atoms): 977 s on 16 vCPUs (AMD EPYC).", "r²SCAN relaxation in our DFT code (142 atoms): 101 s on 16 vCPUs (AMD EPYC).", "r²SCAN single point in our DFT code (142 atoms): 655 s on 16 vCPUs (AMD EPYC)."]}